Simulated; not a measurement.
{"subject": "A step of wet etching: the Si–N bond of Si(OSiH₃)₂(NH₂)–NHSiH₃, attacked in water by H₂PO₄⁻, with 3 further water molecules", "context": "The cluster is a free molecule that stands for one site of silicon oxynitride, with no lattice to hold it. The etchant is met in hot phosphoric acid. Clusters and etchants are crossed systematically, so this needn't be a workable etch, and one step's rate isn't a film's etch rate.", "cluster_smiles": "N[Si:1](O[SiH3])(O[SiH3])[NH:2][SiH3]", "etchant_smiles": "[O-:3]P(O)(O)=O", "numbered_atoms": "1 is the centre, 2 leaves it, and 3 or an atom like it attacks. Protons on N, O, S and halogens are free to move, so the names are of the starting forms.", "total_charge": -1, "method": {"search": "A learned potential (OrbMol-v2), with a correction for the solvent that we fitted to DFT, searched at random for the complexes, intermediates and saddles, with protons passing directly or by way of the other molecules. It kept only paths on which the named etchant breaks the named bond, though a water may bind the centre too, and which leave the cluster's other bonds whole. So an attack by another of the molecules, on another bond or on a capping group may be faster. Most of that search ran on a quicker network that we taught to copy the potential, which then refined the lowest. All structures are closed shells, so no path by way of radicals, or of the solid's own electrons and holes, was searched.", "structures_and_vibrations": "B3LYP-D4 in PySCF, in a C-PCM continuum of water with SMD's radii (but at least 2 Å for metals), then converged the lowest candidates, followed each saddle downhill to both its ends by relaxations in short steps, and gave the vibrations, by differences of its forces. Its basis is def2-SVP on H to F, and def2-TZVP on heavier atoms without the main groups' f functions, with diffuse functions on N, chalcogens and halogens. Every structure, vibration and energy here is from DFT or beyond. ", "energies": "Final energies are single points by PySCF, in the def2-TZVPD basis with density fitting, in SMD's continuum of water at 25 °C, with SMD18's radii for Br and I and at least 2 Å for each metal. Elements past Kr have def2's scalar-relativistic core potentials, and there is no other relativity, no spin–orbit coupling and no counterpoise correction. The second continuum is C-PCM, with 1.2 times the van der Waals radii (1.32 Å for H, and at least 2.4 Å for metals) and no surface tensions. The values in a vacuum are on the same structures. There most ions with two or more negative charges don't bind their last electrons, which only the basis holds in. CCSD(T) is a composite estimate of its basis limit in a vacuum, with ωB97M-V's solvation energy added: Hartree–Fock in quadruple zeta, MP2's correlation extrapolated from triple and quadruple zeta (both by PySCF), and Psi4's DLPNO-CCSD(T) less its local MP2 in triple zeta, with its normal cut-offs, but for a tight one on pairs and looser ones on triples. The bases are jun-cc-pV(n+d)Z for H, B to F and Al to Cl, cc-pwCVnZ for the d block, and aug-cc-pwCVnZ less its highest diffuse shell for the heavier p block, with core potentials from Cu on. The d block's outer cores and the heavier p block's d shells are correlated, and other cores are frozen. On 14 small reactions of ours, the local approximation was 0.014 eV (0.6% of their mean size) from canonical CCSD(T) on average, and at most 0.04 eV (3%), and bound every complex a little too weakly.", "charges_and_bond_orders": "Charges, Wiberg's bond orders (both in intrinsic atomic orbitals) and frontier levels are ωB97M-V's in SMD. Atoms are numbered by their lines in that point's own structure, and angles are in degrees.", "free_energies": "A free energy adds to each method's energy the zero-point and thermal terms of a rigid rotor and harmonic oscillator, with Grimme's free-rotor entropy for soft modes, at 1 mol/L. Each state is the lowest arrangement that was found for it, with no symmetry number or entropy of conformers, so values are for one bond. Changes of conformer and of hydrogen bonds, the moves of protons away from an intermediate's centre or within the reactants' and products' complexes, and a metal's uptake of water are all taken to be fast.", "barriers_and_rates": "The barrier is the largest rise in free energy along the path, from the separate reactants, their complex, or any intermediate that is reached before that rise's top. B3LYP-D4, with estimated thermal terms, judges which minima off the path are so reached. But where such a minimum seemed deep enough to raise the barrier, and its way in lay within about 30 kJ/mol of that top, ωB97M-V at 25 °C settles it for all methods. Every method's barrier is along the path that is lowest by ωB97M-V, which needn't be its own lowest. Rates are Eyring's, with no tunnelling or recrossing. The continuum is that of pure water at 25 °C at every temperature, which is a rough stand-in for a hot or concentrated bath, and its own entropy is counted in the energy. Bringing molecules together costs a gas's entropy here, so a barrier from the separate reactants probably grows too fast with temperature, by roughly 15 kJ/mol in 100 K, and these rates give no reliable activation energy."}, "known_errors": "These calculations missed their check against measurements, in every method. On 31 measured rates of molecules in water, ωB97M-V's barriers are 13 kJ/mol (17%) off on average, which is over a hundredfold in rate. It orders 49 of 53 clearly different pairs of molecules' rates rightly, but its differences are about as far off as the measured ones are large. Against 19 etch rates of Si, Ge and their compounds, each taken as one site's barrier, it's 27 kJ/mol (30%) off, and orders only 16 of 21 clear pairs rightly, so it doesn't predict selectivities. Its 22 activation energies are 30 kJ/mol (51%) too low on average. No molecule tested an oxidation, fluoride's attack on Si, or any bond of Si or Ge but Si–O, and nothing tested HfO₂, ZrO₂, a low-k film or any III–V compound but AlN. For Si–N bonds, ωB97M-V's barriers are 38 kJ/mol (40%) too low on average against six etch rates of silicon nitride, and they wrongly make it faster than silica in dilute HF. In our own tests, three new searches in place of the one, with an earlier and less thorough way of following them up, moved 102 barriers by 4 kJ/mol (6%) on average, 13 of them by over 10, and by at most 26. Converging and vibrating the structures again in a triple-zeta basis on every atom moved 21 smaller cases' barriers by 1.2 kJ/mol (1.4%) on average, and by at most 4. The forces leave out the grid's response. Adding it, on a finer grid, moved 34 structures' free energies by 0.3 kJ/mol on average (0.4% of a typical barrier), and by at most 3.", "separate_reactants": {"about": "The zero of every level is the cluster alone at 1 mol/L, and the etchant together with its waters at 1 mol/L, each in the continuum.", "cluster": {"centre": "Si2", "centre's_charge": 1.84, "centre's_neighbours": [{"atoms": "Si2–N3", "group": "NH(Si), which leaves", "length_ang": 1.706, "bond_order": 0.78, "charge": -1.2, "hydrogen_bonds_accepted": 0}, {"atoms": "Si2–N1", "group": "NH₂", "length_ang": 1.695, "bond_order": 0.85, "charge": -1.05, "hydrogen_bonds_accepted": 0, "angle_from_the_leaving_atom": 111}, {"atoms": "Si2–O5", "group": "O(Si)", "length_ang": 1.646, "bond_order": 0.68, "charge": -1.02, "hydrogen_bonds_accepted": 0, "angle_from_the_leaving_atom": 103}, {"atoms": "Si2–O7", "group": "O(Si)", "length_ang": 1.642, "bond_order": 0.7, "charge": -1.02, "hydrogen_bonds_accepted": 0, "angle_from_the_leaving_atom": 114}], "highest_filled_eV": -9.885, "lowest_empty_eV": 0.832}, "etchant_with_its_waters": {"molecules": "H₂PO₄⁻ + 3 H₂O", "highest_filled_eV": -10.132}}, "mechanism": "associative: the centre takes a new group, and the bond breaks afterwards", "lowest_path_found": [{"point": "the reactants' complex", "molecules": "Si₄H₁₂N₂O₂ + H₂PO₄⁻ + 3 H₂O", "free_energy_at_25_C_kJ_per_mol": {"ωB97M-V": 16.9, "PBE0-D3(BJ)": 10.4, "r²SCAN-D4": 10.0, "LC-ωPBE-D3(BJ)": 13.4, "ωB97M-V in C-PCM": 17.7}, "energy_without_thermal_terms_by_ωB97M-V_kJ_per_mol": -43.8, "centre": "Si2", "centre's_charge": 1.85, "centre's_neighbours": [{"atoms": "Si2–N7", "group": "NH(Si), which leaves", "length_ang": 1.703, "bond_order": 0.79, "charge": -1.2, "hydrogen_bonds_accepted": 1}, {"atoms": "Si2–N1", "group": "NH₂", "length_ang": 1.723, "bond_order": 0.77, "charge": -1.01, "hydrogen_bonds_accepted": 1, "angle_from_the_leaving_atom": 108}, {"atoms": "Si2–O3", "group": "O(Si)", "length_ang": 1.633, "bond_order": 0.72, "charge": -1.01, "hydrogen_bonds_accepted": 0, "angle_from_the_leaving_atom": 114}, {"atoms": "Si2–O5", "group": "O(Si)", "length_ang": 1.636, "bond_order": 0.72, "charge": -1.01, "hydrogen_bonds_accepted": 0, "angle_from_the_leaving_atom": 107}]}, {"point": "held point 1", "what": "No clearly lower saddle was found for this part, in which Si2–O9 forms. So B3LYP-D4 held that bond at a series of lengths, and relaxed each structure from its neighbour, starting from an arrangement that the learned potential had searched for. This is that scan's highest point.", "scan's_lengths_ang": [1.75, 1.88, 2.03, 2.2, 2.37, 2.53], "scan's_B3LYP-D4_energies_above_a_minimum_with_the_bond_whole_kJ_per_mol": [35.0, 35.2, 46.3, 52.9, 56.0, 56.4], "free_energy_at_25_C_kJ_per_mol": {"ωB97M-V": 40.5, "PBE0-D3(BJ)": 39.9, "r²SCAN-D4": 34.1, "LC-ωPBE-D3(BJ)": 39.6, "ωB97M-V in C-PCM": 45.4}, "energy_without_thermal_terms_by_ωB97M-V_kJ_per_mol": -38.1, "centre": "Si2", "centre's_charge": 1.85, "centre's_neighbours": [{"atoms": "Si2–N7", "group": "NH(Si), which leaves", "length_ang": 1.685, "bond_order": 0.84, "charge": -1.2, "hydrogen_bonds_accepted": 0}, {"atoms": "Si2–N1", "group": "NH₃", "length_ang": 1.822, "bond_order": 0.57, "charge": -0.79, "hydrogen_bonds_accepted": 0, "angle_from_the_leaving_atom": 113}, {"atoms": "Si2–O3", "group": "O(Si)", "length_ang": 1.651, "bond_order": 0.69, "charge": -1.02, "hydrogen_bonds_accepted": 0, "angle_from_the_leaving_atom": 103}, {"atoms": "Si2–O5", "group": "O(Si)", "length_ang": 1.623, "bond_order": 0.75, "charge": -1.0, "hydrogen_bonds_accepted": 0, "angle_from_the_leaving_atom": 123}, {"atoms": "Si2–O9", "group": "O(P)", "length_ang": 2.531, "bond_order": 0.13, "charge": -1.04, "hydrogen_bonds_accepted": 1, "angle_from_the_leaving_atom": 83}]}, {"point": "intermediate 1", "what": "an adduct", "molecules": "Si₄H₁₄PN₂O₆⁻ + 3 H₂O", "free_energy_at_25_C_kJ_per_mol": {"ωB97M-V": -17.1, "PBE0-D3(BJ)": -17.3, "r²SCAN-D4": -20.5, "LC-ωPBE-D3(BJ)": -23.4, "ωB97M-V in C-PCM": -8.8}, "energy_without_thermal_terms_by_ωB97M-V_kJ_per_mol": -102.5, "centre": "Si2", "centre's_charge": 1.79, "centre's_neighbours": [{"atoms": "Si2–N7", "group": "NH(Si), which leaves", "length_ang": 1.733, "bond_order": 0.77, "charge": -1.16, "hydrogen_bonds_accepted": 1}, {"atoms": "Si2–N1", "group": "NH₃", "length_ang": 1.997, "bond_order": 0.43, "charge": -0.76, "hydrogen_bonds_accepted": 0, "angle_from_the_leaving_atom": 88}, {"atoms": "Si2–O3", "group": "O(Si)", "length_ang": 1.734, "bond_order": 0.55, "charge": -1.01, "hydrogen_bonds_accepted": 0, "angle_from_the_leaving_atom": 91}, {"atoms": "Si2–O5", "group": "O(Si)", "length_ang": 1.68, "bond_order": 0.66, "charge": -1.0, "hydrogen_bonds_accepted": 1, "angle_from_the_leaving_atom": 124}, {"atoms": "Si2–O9", "group": "O(P)", "length_ang": 1.675, "bond_order": 0.64, "charge": -0.98, "hydrogen_bonds_accepted": 0, "angle_from_the_leaving_atom": 120}]}, {"point": "saddle 1", "what": "Between the two ends of its descents, H25 moves from O11 to N7.", "unstable_mode_per_cm": "827i", "that_mode_mostly_changes": ["N7–H25", "O11–H25"], "free_energy_at_25_C_kJ_per_mol": {"ωB97M-V": 21.8, "PBE0-D3(BJ)": 11.5, "r²SCAN-D4": 7.4, "LC-ωPBE-D3(BJ)": 9.5, "ωB97M-V in C-PCM": 25.1}, "energy_without_thermal_terms_by_ωB97M-V_kJ_per_mol": -46.7, "centre": "Si2", "centre's_charge": 1.83, "centre's_neighbours": [{"atoms": "Si2–N7", "group": "NH(Si), which leaves", "length_ang": 1.873, "bond_order": 0.55, "charge": -1.08, "hydrogen_bonds_accepted": 1}, {"atoms": "Si2–N1", "group": "NH₃", "length_ang": 1.966, "bond_order": 0.44, "charge": -0.76, "hydrogen_bonds_accepted": 0, "angle_from_the_leaving_atom": 179}, {"atoms": "Si2–O3", "group": "O(Si)", "length_ang": 1.654, "bond_order": 0.67, "charge": -1.01, "hydrogen_bonds_accepted": 0, "angle_from_the_leaving_atom": 91}, {"atoms": "Si2–O5", "group": "O(Si)", "length_ang": 1.654, "bond_order": 0.7, "charge": -1.01, "hydrogen_bonds_accepted": 0, "angle_from_the_leaving_atom": 95}, {"atoms": "Si2–O12", "group": "O(P)", "length_ang": 1.676, "bond_order": 0.66, "charge": -1.0, "hydrogen_bonds_accepted": 0, "angle_from_the_leaving_atom": 93}], "other_changing_bonds": [{"atoms": "N7–H25", "length_ang": 1.356, "bond_order": 0.36}, {"atoms": "O11–H25", "length_ang": 1.159, "bond_order": 0.48}]}, {"point": "intermediate 2", "what": "an adduct", "molecules": "Si₄H₁₄PN₂O₆⁻ + 3 H₂O", "free_energy_at_25_C_kJ_per_mol": {"ωB97M-V": 7.7, "PBE0-D3(BJ)": 5.9, "r²SCAN-D4": 1.0, "LC-ωPBE-D3(BJ)": -1.4, "ωB97M-V in C-PCM": 20.6}, "energy_without_thermal_terms_by_ωB97M-V_kJ_per_mol": -74.3, "centre": "Si2", "centre's_charge": 1.84, "centre's_neighbours": [{"atoms": "Si2–N7", "group": "NH₂(Si), which leaves", "length_ang": 1.957, "bond_order": 0.45, "charge": -0.95, "hydrogen_bonds_accepted": 0}, {"atoms": "Si2–N1", "group": "NH₃", "length_ang": 1.943, "bond_order": 0.46, "charge": -0.76, "hydrogen_bonds_accepted": 0, "angle_from_the_leaving_atom": 177}, {"atoms": "Si2–O3", "group": "O(Si)", "length_ang": 1.642, "bond_order": 0.69, "charge": -1.01, "hydrogen_bonds_accepted": 0, "angle_from_the_leaving_atom": 88}, {"atoms": "Si2–O5", "group": "O(Si)", "length_ang": 1.64, "bond_order": 0.7, "charge": -1.01, "hydrogen_bonds_accepted": 0, "angle_from_the_leaving_atom": 93}, {"atoms": "Si2–O12", "group": "O(P)", "length_ang": 1.646, "bond_order": 0.71, "charge": -1.0, "hydrogen_bonds_accepted": 0, "angle_from_the_leaving_atom": 91}]}, {"point": "saddle 2", "what": "Between the two ends of its descents, Si2–N7 breaks.", "unstable_mode_per_cm": "124i", "that_mode_mostly_changes": ["Si2–N7"], "free_energy_at_25_C_kJ_per_mol": {"ωB97M-V": 27.0, "PBE0-D3(BJ)": 26.4, "r²SCAN-D4": 20.6, "LC-ωPBE-D3(BJ)": 24.4, "ωB97M-V in C-PCM": 37.7}, "energy_without_thermal_terms_by_ωB97M-V_kJ_per_mol": -50.8, "centre": "Si2", "centre's_charge": 1.89, "centre's_neighbours": [{"atoms": "Si2–N7", "group": "NH₂(Si), which leaves", "length_ang": 2.59, "bond_order": 0.15, "charge": -0.99, "hydrogen_bonds_accepted": 0}, {"atoms": "Si2–N1", "group": "NH₃", "length_ang": 1.847, "bond_order": 0.53, "charge": -0.79, "hydrogen_bonds_accepted": 0, "angle_from_the_leaving_atom": 178}, {"atoms": "Si2–O3", "group": "O(Si)", "length_ang": 1.615, "bond_order": 0.75, "charge": -1.0, "hydrogen_bonds_accepted": 0, "angle_from_the_leaving_atom": 83}, {"atoms": "Si2–O5", "group": "O(Si)", "length_ang": 1.61, "bond_order": 0.75, "charge": -1.0, "hydrogen_bonds_accepted": 0, "angle_from_the_leaving_atom": 82}, {"atoms": "Si2–O12", "group": "O(P)", "length_ang": 1.612, "bond_order": 0.77, "charge": -0.99, "hydrogen_bonds_accepted": 0, "angle_from_the_leaving_atom": 80}]}, {"point": "the products' complex", "molecules": "Si₃H₁₁PNO₇⁻ + SiH₅N + 2 H₂O", "free_energy_at_25_C_kJ_per_mol": {"ωB97M-V": -52.9, "PBE0-D3(BJ)": -52.0, "r²SCAN-D4": -59.0, "LC-ωPBE-D3(BJ)": -56.9, "ωB97M-V in C-PCM": -45.1}, "energy_without_thermal_terms_by_ωB97M-V_kJ_per_mol": -122.4, "centre": "Si2", "centre's_charge": 1.85, "centre's_neighbours": [{"atoms": "Si2–N7", "group": "NH₂(Si), which leaves", "length_ang": 5.051, "bond_order": 0, "charge": -0.99, "hydrogen_bonds_accepted": 1}, {"atoms": "Si2–N1", "group": "NH₃", "length_ang": 1.975, "bond_order": 0.41, "charge": -0.76, "hydrogen_bonds_accepted": 0}, {"atoms": "Si2–O3", "group": "O(Si)", "length_ang": 1.663, "bond_order": 0.67, "charge": -1.03, "hydrogen_bonds_accepted": 0}, {"atoms": "Si2–O5", "group": "O(Si)", "length_ang": 1.664, "bond_order": 0.67, "charge": -1.02, "hydrogen_bonds_accepted": 0}, {"atoms": "Si2–O12", "group": "O(P)", "length_ang": 1.774, "bond_order": 0.53, "charge": -0.98, "hydrogen_bonds_accepted": 0}, {"atoms": "Si2–O15", "group": "OH", "length_ang": 1.658, "bond_order": 0.75, "charge": -0.94, "hydrogen_bonds_accepted": 0}]}], "another_path": {"mechanism": "associative: the centre takes a new group, and the bond breaks afterwards", "points": ["the reactants' complex", {"point": "saddle 3", "what": "Between the two ends of its descents, Si2–O13 forms.", "unstable_mode_per_cm": "75i", "that_mode_mostly_changes": ["Si2–O13"], "free_energy_at_25_C_kJ_per_mol": {"ωB97M-V": 40.9, "PBE0-D3(BJ)": 43.9, "r²SCAN-D4": 40.1, "LC-ωPBE-D3(BJ)": 41.4, "ωB97M-V in C-PCM": 40.9}, "energy_without_thermal_terms_by_ωB97M-V_kJ_per_mol": -34.6, "centre": "Si2", "centre's_charge": 1.8, "centre's_neighbours": [{"atoms": "Si2–N7", "group": "NH(Si), which leaves", "length_ang": 1.727, "bond_order": 0.76, "charge": -1.17, "hydrogen_bonds_accepted": 1}, {"atoms": "Si2–N1", "group": "NH₂", "length_ang": 1.737, "bond_order": 0.76, "charge": -1.0, "hydrogen_bonds_accepted": 1, "angle_from_the_leaving_atom": 119}, {"atoms": "Si2–O3", "group": "O(Si)", "length_ang": 1.65, "bond_order": 0.7, "charge": -1.0, "hydrogen_bonds_accepted": 0, "angle_from_the_leaving_atom": 118}, {"atoms": "Si2–O5", "group": "O(Si)", "length_ang": 1.691, "bond_order": 0.62, "charge": -1.02, "hydrogen_bonds_accepted": 0, "angle_from_the_leaving_atom": 96}, {"atoms": "Si2–O13", "group": "O(P)", "length_ang": 2.286, "bond_order": 0.21, "charge": -1.02, "hydrogen_bonds_accepted": 0, "angle_from_the_leaving_atom": 86}]}, {"point": "intermediate 3", "what": "an adduct", "molecules": "Si₄H₁₄PN₂O₆⁻ + 3 H₂O", "free_energy_at_25_C_kJ_per_mol": {"ωB97M-V": 40.7, "PBE0-D3(BJ)": 41.7, "r²SCAN-D4": 39.0, "LC-ωPBE-D3(BJ)": 36.5, "ωB97M-V in C-PCM": 41.6}, "energy_without_thermal_terms_by_ωB97M-V_kJ_per_mol": -33.9, "centre": "Si2", "centre's_charge": 1.76, "centre's_neighbours": [{"atoms": "Si2–N7", "group": "NH(Si), which leaves", "length_ang": 1.742, "bond_order": 0.74, "charge": -1.16, "hydrogen_bonds_accepted": 1}, {"atoms": "Si2–N1", "group": "NH₂", "length_ang": 1.743, "bond_order": 0.76, "charge": -0.99, "hydrogen_bonds_accepted": 1, "angle_from_the_leaving_atom": 126}, {"atoms": "Si2–O3", "group": "O(Si)", "length_ang": 1.696, "bond_order": 0.63, "charge": -0.99, "hydrogen_bonds_accepted": 1, "angle_from_the_leaving_atom": 117}, {"atoms": "Si2–O5", "group": "O(Si)", "length_ang": 1.729, "bond_order": 0.56, "charge": -1.02, "hydrogen_bonds_accepted": 0, "angle_from_the_leaving_atom": 95}, {"atoms": "Si2–O9", "group": "O(P)", "length_ang": 1.946, "bond_order": 0.38, "charge": -0.97, "hydrogen_bonds_accepted": 1, "angle_from_the_leaving_atom": 85}]}, {"point": "saddle 4", "what": "Between the two ends of its descents, H30 moves from O12 to O14 and H32 moves from O14 to N1.", "unstable_mode_per_cm": "787i", "that_mode_mostly_changes": ["O12–H30", "O14–H30", "N1–H32"], "free_energy_at_25_C_kJ_per_mol": {"ωB97M-V": 41.6, "PBE0-D3(BJ)": 32.4, "r²SCAN-D4": 28.6, "LC-ωPBE-D3(BJ)": 31.4, "ωB97M-V in C-PCM": 43.6}, "energy_without_thermal_terms_by_ωB97M-V_kJ_per_mol": -14.6, "centre": "Si2", "centre's_charge": 1.78, "centre's_neighbours": [{"atoms": "Si2–N7", "group": "NH(Si), which leaves", "length_ang": 1.728, "bond_order": 0.78, "charge": -1.16, "hydrogen_bonds_accepted": 0}, {"atoms": "Si2–N1", "group": "NH₂", "length_ang": 1.783, "bond_order": 0.66, "charge": -0.94, "hydrogen_bonds_accepted": 1, "angle_from_the_leaving_atom": 124}, {"atoms": "Si2–O3", "group": "O(Si)", "length_ang": 1.698, "bond_order": 0.63, "charge": -1.0, "hydrogen_bonds_accepted": 1, "angle_from_the_leaving_atom": 121}, {"atoms": "Si2–O5", "group": "O(Si)", "length_ang": 1.743, "bond_order": 0.55, "charge": -1.02, "hydrogen_bonds_accepted": 0, "angle_from_the_leaving_atom": 95}, {"atoms": "Si2–O9", "group": "O(P)", "length_ang": 1.866, "bond_order": 0.43, "charge": -0.98, "hydrogen_bonds_accepted": 0, "angle_from_the_leaving_atom": 87}], "other_changing_bonds": [{"atoms": "N1–H32", "length_ang": 1.463, "bond_order": 0.29}, {"atoms": "O12–H30", "length_ang": 1.249, "bond_order": 0.38}, {"atoms": "O14–H30", "length_ang": 1.168, "bond_order": 0.46}, {"atoms": "O14–H32", "length_ang": 1.1, "bond_order": 0.55}]}, "intermediate 1", "saddle 1", "intermediate 2", {"point": "saddle 5", "what": "Between the two ends of its descents, Si2–O11 forms.", "unstable_mode_per_cm": "133i", "that_mode_mostly_changes": ["Si2–O11"], "free_energy_at_25_C_kJ_per_mol": {"ωB97M-V": 21.8, "PBE0-D3(BJ)": 23.6, "r²SCAN-D4": 18.3, "LC-ωPBE-D3(BJ)": 13.8, "ωB97M-V in C-PCM": 34.7}, "energy_without_thermal_terms_by_ωB97M-V_kJ_per_mol": -62.8, "centre": "Si2", "centre's_charge": 1.81, "centre's_neighbours": [{"atoms": "Si2–N7", "group": "NH₂(Si), which leaves", "length_ang": 1.957, "bond_order": 0.46, "charge": -0.93, "hydrogen_bonds_accepted": 0}, {"atoms": "Si2–N1", "group": "NH₃", "length_ang": 1.941, "bond_order": 0.47, "charge": -0.75, "hydrogen_bonds_accepted": 0, "angle_from_the_leaving_atom": 174}, {"atoms": "Si2–O3", "group": "O(Si)", "length_ang": 1.656, "bond_order": 0.67, "charge": -1.02, "hydrogen_bonds_accepted": 0, "angle_from_the_leaving_atom": 93}, {"atoms": "Si2–O5", "group": "O(Si)", "length_ang": 1.673, "bond_order": 0.64, "charge": -1.01, "hydrogen_bonds_accepted": 0, "angle_from_the_leaving_atom": 88}, {"atoms": "Si2–O11", "group": "O(P)", "length_ang": 2.432, "bond_order": 0.16, "charge": -1.06, "hydrogen_bonds_accepted": 1, "angle_from_the_leaving_atom": 89}, {"atoms": "Si2–O12", "group": "O(P)", "length_ang": 1.701, "bond_order": 0.63, "charge": -1.01, "hydrogen_bonds_accepted": 0, "angle_from_the_leaving_atom": 89}]}, {"point": "intermediate 4", "what": "an adduct", "molecules": "Si₄H₁₄PN₂O₆⁻ + 3 H₂O", "free_energy_at_25_C_kJ_per_mol": {"ωB97M-V": -10.4, "PBE0-D3(BJ)": -9.2, "r²SCAN-D4": -11.3, "LC-ωPBE-D3(BJ)": -20.2, "ωB97M-V in C-PCM": 0.3}, "energy_without_thermal_terms_by_ωB97M-V_kJ_per_mol": -96.4, "centre": "Si2", "centre's_charge": 1.77, "centre's_neighbours": [{"atoms": "Si2–N7", "group": "NH₂(Si), which leaves", "length_ang": 1.971, "bond_order": 0.44, "charge": -0.92, "hydrogen_bonds_accepted": 0}, {"atoms": "Si2–N1", "group": "NH₃", "length_ang": 1.955, "bond_order": 0.46, "charge": -0.75, "hydrogen_bonds_accepted": 0, "angle_from_the_leaving_atom": 179}, {"atoms": "Si2–O3", "group": "O(Si)", "length_ang": 1.715, "bond_order": 0.58, "charge": -1.02, "hydrogen_bonds_accepted": 0, "angle_from_the_leaving_atom": 89}, {"atoms": "Si2–O5", "group": "O(Si)", "length_ang": 1.708, "bond_order": 0.59, "charge": -1.02, "hydrogen_bonds_accepted": 0, "angle_from_the_leaving_atom": 90}, {"atoms": "Si2–O11", "group": "O(P)", "length_ang": 1.836, "bond_order": 0.48, "charge": -0.99, "hydrogen_bonds_accepted": 1, "angle_from_the_leaving_atom": 90}, {"atoms": "Si2–O12", "group": "O(P)", "length_ang": 1.804, "bond_order": 0.51, "charge": -1.03, "hydrogen_bonds_accepted": 0, "angle_from_the_leaving_atom": 91}]}, {"point": "saddle 6", "what": "Between the two ends of its descents, Si2–N7 breaks.", "unstable_mode_per_cm": "99i", "that_mode_mostly_changes": ["Si2–N7"], "free_energy_at_25_C_kJ_per_mol": {"ωB97M-V": 10.1, "PBE0-D3(BJ)": 14.9, "r²SCAN-D4": 10.5, "LC-ωPBE-D3(BJ)": 5.0, "ωB97M-V in C-PCM": 27.2}, "energy_without_thermal_terms_by_ωB97M-V_kJ_per_mol": -64.9, "centre": "Si2", "centre's_charge": 1.81, "centre's_neighbours": [{"atoms": "Si2–N7", "group": "NH₂(Si), which leaves", "length_ang": 2.613, "bond_order": 0.15, "charge": -0.99, "hydrogen_bonds_accepted": 0}, {"atoms": "Si2–N1", "group": "NH₃", "length_ang": 1.903, "bond_order": 0.48, "charge": -0.75, "hydrogen_bonds_accepted": 0, "angle_from_the_leaving_atom": 80}, {"atoms": "Si2–O3", "group": "O(Si)", "length_ang": 1.675, "bond_order": 0.65, "charge": -1.02, "hydrogen_bonds_accepted": 0, "angle_from_the_leaving_atom": 172}, {"atoms": "Si2–O5", "group": "O(Si)", "length_ang": 1.67, "bond_order": 0.66, "charge": -1.01, "hydrogen_bonds_accepted": 0, "angle_from_the_leaving_atom": 78}, {"atoms": "Si2–O11", "group": "O(P)", "length_ang": 1.789, "bond_order": 0.52, "charge": -0.98, "hydrogen_bonds_accepted": 1, "angle_from_the_leaving_atom": 88}, {"atoms": "Si2–O12", "group": "O(P)", "length_ang": 1.764, "bond_order": 0.56, "charge": -1.0, "hydrogen_bonds_accepted": 0, "angle_from_the_leaving_atom": 79}]}, "the products' complex"]}, "ways_into_side_wells": [{"from": "the reactants' complex", "to": "an adduct", "point": "saddle 7", "what": "Between the two ends of its descents, Si2–O15 forms.", "unstable_mode_per_cm": "89i", "that_mode_mostly_changes": ["Si2–O15"], "free_energy_at_25_C_kJ_per_mol": {"ωB97M-V": 61.4, "PBE0-D3(BJ)": 58.1, "r²SCAN-D4": 54.0, "LC-ωPBE-D3(BJ)": 58.4, "ωB97M-V in C-PCM": 72.9}, "energy_without_thermal_terms_by_ωB97M-V_kJ_per_mol": -17.5, "centre": "Si2", "centre's_charge": 1.84, "centre's_neighbours": [{"atoms": "Si2–N7", "group": "NH(Si), which leaves", "length_ang": 1.707, "bond_order": 0.81, "charge": -1.17, "hydrogen_bonds_accepted": 1}, {"atoms": "Si2–N1", "group": "NH₃", "length_ang": 1.815, "bond_order": 0.59, "charge": -0.8, "hydrogen_bonds_accepted": 0, "angle_from_the_leaving_atom": 119}, {"atoms": "Si2–O3", "group": "O(Si)", "length_ang": 1.622, "bond_order": 0.75, "charge": -1.0, "hydrogen_bonds_accepted": 0, "angle_from_the_leaving_atom": 122}, {"atoms": "Si2–O5", "group": "O(Si)", "length_ang": 1.654, "bond_order": 0.68, "charge": -1.02, "hydrogen_bonds_accepted": 0, "angle_from_the_leaving_atom": 100}, {"atoms": "Si2–O15", "group": "OH₂", "length_ang": 2.425, "bond_order": 0.17, "charge": -0.78, "hydrogen_bonds_accepted": 0, "angle_from_the_leaving_atom": 80}]}, {"from": "an adduct", "to": "an adduct", "point": "saddle 8", "what": "Between the two ends of its descents, H34 moves from O15 to O9.", "unstable_mode_per_cm": "614i", "that_mode_mostly_changes": ["O9–H34", "O15–H34"], "free_energy_at_25_C_kJ_per_mol": {"ωB97M-V": 42.8, "PBE0-D3(BJ)": 33.8, "r²SCAN-D4": 28.3, "LC-ωPBE-D3(BJ)": 34.0, "ωB97M-V in C-PCM": 51.2}, "energy_without_thermal_terms_by_ωB97M-V_kJ_per_mol": -28.9, "centre": "Si2", "centre's_charge": 1.8, "centre's_neighbours": [{"atoms": "Si2–N7", "group": "NH(Si), which leaves", "length_ang": 1.736, "bond_order": 0.77, "charge": -1.16, "hydrogen_bonds_accepted": 1}, {"atoms": "Si2–N1", "group": "NH₃", "length_ang": 1.867, "bond_order": 0.54, "charge": -0.79, "hydrogen_bonds_accepted": 0, "angle_from_the_leaving_atom": 123}, {"atoms": "Si2–O3", "group": "O(Si)", "length_ang": 1.659, "bond_order": 0.69, "charge": -1.0, "hydrogen_bonds_accepted": 0, "angle_from_the_leaving_atom": 126}, {"atoms": "Si2–O5", "group": "O(Si)", "length_ang": 1.731, "bond_order": 0.57, "charge": -1.03, "hydrogen_bonds_accepted": 0, "angle_from_the_leaving_atom": 91}, {"atoms": "Si2–O15", "group": "OH₂", "length_ang": 1.838, "bond_order": 0.47, "charge": -0.78, "hydrogen_bonds_accepted": 0, "angle_from_the_leaving_atom": 88}], "other_changing_bonds": [{"atoms": "O9–H34", "length_ang": 1.254, "bond_order": 0.38}, {"atoms": "O15–H34", "length_ang": 1.171, "bond_order": 0.46}]}, {"from": "intermediate 2", "to": "an adduct", "point": "saddle 9", "what": "Between the two ends of its descents, Si2–O15 forms.", "unstable_mode_per_cm": "79i", "that_mode_mostly_changes": ["Si2–O15"], "free_energy_at_25_C_kJ_per_mol": {"ωB97M-V": 39.6, "PBE0-D3(BJ)": 41.3, "r²SCAN-D4": 34.3, "LC-ωPBE-D3(BJ)": 30.9, "ωB97M-V in C-PCM": 57.7}, "energy_without_thermal_terms_by_ωB97M-V_kJ_per_mol": -44.9, "centre": "Si2", "centre's_charge": 1.81, "centre's_neighbours": [{"atoms": "Si2–N7", "group": "NH₂(Si), which leaves", "length_ang": 1.931, "bond_order": 0.47, "charge": -0.94, "hydrogen_bonds_accepted": 0}, {"atoms": "Si2–N1", "group": "NH₃", "length_ang": 1.907, "bond_order": 0.49, "charge": -0.76, "hydrogen_bonds_accepted": 0, "angle_from_the_leaving_atom": 169}, {"atoms": "Si2–O3", "group": "O(Si)", "length_ang": 1.659, "bond_order": 0.66, "charge": -1.02, "hydrogen_bonds_accepted": 0, "angle_from_the_leaving_atom": 97}, {"atoms": "Si2–O5", "group": "O(Si)", "length_ang": 1.687, "bond_order": 0.63, "charge": -1.01, "hydrogen_bonds_accepted": 0, "angle_from_the_leaving_atom": 88}, {"atoms": "Si2–O12", "group": "O(P)", "length_ang": 1.688, "bond_order": 0.64, "charge": -1.01, "hydrogen_bonds_accepted": 0, "angle_from_the_leaving_atom": 89}, {"atoms": "Si2–O15", "group": "OH₂", "length_ang": 2.468, "bond_order": 0.15, "charge": -0.76, "hydrogen_bonds_accepted": 0, "angle_from_the_leaving_atom": 85}]}, {"from": "an adduct", "to": "an adduct", "point": "saddle 10", "what": "Between the two ends of its descents, H32 moves from N7 to O13.", "unstable_mode_per_cm": "769i", "that_mode_mostly_changes": ["N7–H32", "O13–H32"], "free_energy_at_25_C_kJ_per_mol": {"ωB97M-V": 34.9, "PBE0-D3(BJ)": 31.8, "r²SCAN-D4": 21.8, "LC-ωPBE-D3(BJ)": 23.2, "ωB97M-V in C-PCM": 49.2}, "energy_without_thermal_terms_by_ωB97M-V_kJ_per_mol": -47.5, "centre": "Si2", "centre's_charge": 1.75, "centre's_neighbours": [{"atoms": "Si2–N7", "group": "NH(Si), which leaves", "length_ang": 1.876, "bond_order": 0.56, "charge": -1.07, "hydrogen_bonds_accepted": 1}, {"atoms": "Si2–N1", "group": "NH₃", "length_ang": 1.97, "bond_order": 0.44, "charge": -0.75, "hydrogen_bonds_accepted": 0, "angle_from_the_leaving_atom": 88}, {"atoms": "Si2–O3", "group": "O(Si)", "length_ang": 1.718, "bond_order": 0.57, "charge": -1.01, "hydrogen_bonds_accepted": 0, "angle_from_the_leaving_atom": 91}, {"atoms": "Si2–O5", "group": "O(Si)", "length_ang": 1.727, "bond_order": 0.59, "charge": -1.03, "hydrogen_bonds_accepted": 0, "angle_from_the_leaving_atom": 171}, {"atoms": "Si2–O12", "group": "O(P)", "length_ang": 1.751, "bond_order": 0.56, "charge": -0.99, "hydrogen_bonds_accepted": 0, "angle_from_the_leaving_atom": 93}, {"atoms": "Si2–O15", "group": "OH₂", "length_ang": 1.947, "bond_order": 0.39, "charge": -0.71, "hydrogen_bonds_accepted": 0, "angle_from_the_leaving_atom": 86}], "other_changing_bonds": [{"atoms": "N7–H32", "length_ang": 1.365, "bond_order": 0.35}, {"atoms": "O13–H32", "length_ang": 1.153, "bond_order": 0.48}], "other_imaginary_modes_counted_as_real_per_cm": ["56i"]}, {"from": "an adduct", "to": "an adduct", "point": "saddle 11", "what": "Between the two ends of its descents, H33 moves from O15 to O9.", "unstable_mode_per_cm": "712i", "that_mode_mostly_changes": ["O15–H33", "O9–H33"], "free_energy_at_25_C_kJ_per_mol": {"ωB97M-V": 19.4, "PBE0-D3(BJ)": 18.0, "r²SCAN-D4": 10.1, "LC-ωPBE-D3(BJ)": 10.2, "ωB97M-V in C-PCM": 16.5}, "energy_without_thermal_terms_by_ωB97M-V_kJ_per_mol": -58.0, "centre": "Si2", "centre's_charge": 1.74, "centre's_neighbours": [{"atoms": "Si2–N7", "group": "NH(Si), which leaves", "length_ang": 1.801, "bond_order": 0.63, "charge": -1.18, "hydrogen_bonds_accepted": 0}, {"atoms": "Si2–N1", "group": "NH₃", "length_ang": 1.984, "bond_order": 0.43, "charge": -0.74, "hydrogen_bonds_accepted": 0, "angle_from_the_leaving_atom": 92}, {"atoms": "Si2–O3", "group": "O(Si)", "length_ang": 1.771, "bond_order": 0.54, "charge": -0.99, "hydrogen_bonds_accepted": 1, "angle_from_the_leaving_atom": 95}, {"atoms": "Si2–O5", "group": "O(Si)", "length_ang": 1.725, "bond_order": 0.56, "charge": -1.02, "hydrogen_bonds_accepted": 0, "angle_from_the_leaving_atom": 90}, {"atoms": "Si2–O12", "group": "O(P)", "length_ang": 1.83, "bond_order": 0.48, "charge": -0.98, "hydrogen_bonds_accepted": 0, "angle_from_the_leaving_atom": 177}, {"atoms": "Si2–O15", "group": "OH", "length_ang": 1.861, "bond_order": 0.46, "charge": -0.78, "hydrogen_bonds_accepted": 1, "angle_from_the_leaving_atom": 91}], "other_changing_bonds": [{"atoms": "O9–H33", "length_ang": 1.196, "bond_order": 0.43}, {"atoms": "O15–H33", "length_ang": 1.217, "bond_order": 0.41}]}, {"from": "an adduct", "to": "an adduct", "point": "saddle 12", "what": "Between the two ends of its descents, Si2–O12 breaks.", "unstable_mode_per_cm": "84i", "that_mode_mostly_changes": ["Si2–O12"], "free_energy_at_25_C_kJ_per_mol": {"ωB97M-V": 34.8, "PBE0-D3(BJ)": 40.7, "r²SCAN-D4": 34.3, "LC-ωPBE-D3(BJ)": 30.9, "ωB97M-V in C-PCM": 32.9}, "energy_without_thermal_terms_by_ωB97M-V_kJ_per_mol": -49.6, "centre": "Si2", "centre's_charge": 1.76, "centre's_neighbours": [{"atoms": "Si2–N7", "group": "NH(Si), which leaves", "length_ang": 1.761, "bond_order": 0.68, "charge": -1.19, "hydrogen_bonds_accepted": 0}, {"atoms": "Si2–N1", "group": "NH₃", "length_ang": 1.951, "bond_order": 0.45, "charge": -0.74, "hydrogen_bonds_accepted": 0, "angle_from_the_leaving_atom": 97}, {"atoms": "Si2–O3", "group": "O(Si)", "length_ang": 1.762, "bond_order": 0.55, "charge": -0.99, "hydrogen_bonds_accepted": 1, "angle_from_the_leaving_atom": 101}, {"atoms": "Si2–O5", "group": "O(Si)", "length_ang": 1.708, "bond_order": 0.6, "charge": -1.01, "hydrogen_bonds_accepted": 0, "angle_from_the_leaving_atom": 94}, {"atoms": "Si2–O12", "group": "O(P)", "length_ang": 2.316, "bond_order": 0.21, "charge": -1.0, "hydrogen_bonds_accepted": 1, "angle_from_the_leaving_atom": 173}, {"atoms": "Si2–O15", "group": "OH", "length_ang": 1.748, "bond_order": 0.6, "charge": -0.88, "hydrogen_bonds_accepted": 1, "angle_from_the_leaving_atom": 99}]}], "net_reaction": {"about": "That bond's reaction with the neutral reagent, between separate molecules in the continuum with no explicit water, each at 1 mol/L but for water, which is pure. The form of N[Si](O[SiH3])(O[SiH3])OP(=O)(O)O that is used has NH₃(Si) and O(P) in place of the named form's NH₂(Si) and OH(P), since none was found that is clearly lower by ωB97M-V. Against eight measured equilibria, ωB97M-V's net reactions are 28 kJ/mol (109%) too favourable for the four in which HF replaces a borate's OH, and 6 (47%) off on average for the rest.", "smiles": "N[Si](N[SiH3])(O[SiH3])O[SiH3] + O=P(O)(O)O >> N[SiH3] + N[Si](O[SiH3])(O[SiH3])OP(=O)(O)O", "free_energy_at_25_C_kJ_per_mol": {"ωB97M-V": -38.9, "PBE0-D3(BJ)": -40.6, "r²SCAN-D4": -45.0, "LC-ωPBE-D3(BJ)": -40.3, "CCSD(T)": -40.7, "ωB97M-V in C-PCM": -33.9}, "energy_without_thermal_terms_by_ωB97M-V_kJ_per_mol": -52.3}, "other_saddles_or_held_points": {"about": "These are the structures' own B3LYP-D4 energies, with no thermal terms, above the reactants' complex. None is on the paths above.", "list": [{"between": ["the products' complex", "an adduct"], "is_a_saddle": true, "energy_kJ_per_mol": -18.1, "changing_bonds_ang": ["Si–N 2.90"]}, {"between": ["an adduct", "an adduct"], "is_a_saddle": true, "energy_kJ_per_mol": 2.5, "changing_bonds_ang": ["O–H 1.30", "O–H 1.21", "O–H 1.13", "O–H 1.21"]}, {"between": ["intermediate 1", "an adduct"], "is_a_saddle": true, "energy_kJ_per_mol": 5.4, "changing_bonds_ang": ["Si–O 2.34"]}, {"between": ["an adduct", "an adduct"], "is_a_saddle": true, "energy_kJ_per_mol": 29.9, "changing_bonds_ang": ["N–H 2.44"]}]}, "starts_in_the_search": 9169, "series": ["Si–NHSiH₃, with NH₂ or OSiH₃ on the centre, in which what changes is the number of OSiH₃ groups on the centre", "Si(OSiH₃)₂(NH₂)–NHSiH₃ with each etchant"], "structures_ang": {"the separate cluster": ["N -2.306 1.366 0.286", "Si -0.895 0.457 0.051", "N -1.250 -1.200 -0.150", "Si -0.404 -2.537 0.558", "O 0.185 0.458 1.293", "Si 1.678 0.960 1.764", "O -0.136 1.143 -1.232", "Si 0.898 0.785 -2.461", "H -2.970 1.105 1.011", "H -2.308 2.371 0.128", "H -2.029 -1.437 -0.765", "H -0.885 -3.776 -0.101", "H -0.645 -2.656 2.021", "H 1.062 -2.414 0.361", "H 2.256 -0.073 2.655", "H 2.553 1.147 0.580", "H 1.569 2.243 2.499", "H 1.756 1.967 -2.706", "H 1.743 -0.380 -2.103", "H 0.127 0.470 -3.688"], "the reactants' complex": ["N -0.154 -1.274 0.947", "Si 1.228 -0.752 0.059", "O 2.048 0.258 1.045", "Si 2.097 1.179 2.406", "O 2.285 -1.929 -0.357", "Si 3.844 -2.411 -0.116", "N 0.697 -0.027 -1.388", "Si 1.287 -0.333 -2.988", "O -3.593 2.067 0.753", "P -2.060 1.849 0.354", "O -1.463 1.024 1.589", "O -1.956 0.994 -0.891", "O -1.425 3.208 0.295", "O -4.850 -0.285 0.865", "O -2.935 -1.494 -0.686", "O 1.050 3.009 -0.973", "H -0.851 -1.819 0.434", "H 0.018 -1.720 1.850", "H 1.593 2.542 2.124", "H 1.275 0.554 3.470", "H 3.509 1.255 2.851", "H 4.779 -1.348 -0.556", "H 4.071 -2.703 1.320", "H 4.062 -3.635 -0.918", "H -0.262 0.362 -1.332", "H 0.708 0.688 -3.896", "H 0.919 -1.677 -3.508", "H 2.767 -0.232 -3.007", "H -1.020 0.146 1.345", "H -4.102 1.206 0.827", "H -4.834 -0.664 1.757", "H -4.222 -0.837 0.335", "H -3.261 -1.779 -1.553", "H -2.539 -0.592 -0.836", "H 0.182 3.127 -0.520", "H 1.108 2.044 -1.101"], "held point 1": ["N -0.883 -0.386 1.373", "Si 0.796 -0.631 0.709", "O 1.355 -1.765 1.771", "Si 2.546 -1.942 2.892", "O 1.739 0.652 1.024", "Si 2.249 2.051 0.299", "N 0.811 -1.451 -0.762", "Si 1.444 -3.038 -1.036", "O -0.174 1.234 -0.701", "P -0.789 1.241 -2.105", "O -1.996 2.154 -2.229", "O 0.309 1.931 -3.107", "O -1.026 -0.186 -2.595", "O -1.596 2.433 1.224", "O -3.813 1.535 -0.377", "O -2.762 -1.079 -0.621", "H -1.117 0.610 1.561", "H -1.027 -0.915 2.240", "H 2.500 -3.341 3.376", "H 3.873 -1.668 2.289", "H 2.327 -1.016 4.031", "H 1.340 3.187 0.549", "H 2.535 1.871 -1.139", "H 3.537 2.357 0.977", "H 0.251 -1.049 -1.531", "H 2.855 -3.145 -0.591", "H 0.677 -4.108 -0.345", "H 1.377 -3.290 -2.497", "H -1.605 -0.710 0.678", "H 1.178 1.502 -3.050", "H -2.502 2.269 0.897", "H -1.034 2.164 0.450", "H -4.696 1.849 -0.621", "H -3.204 1.815 -1.122", "H -2.174 -0.871 -1.391", "H -3.301 -0.264 -0.521"], "intermediate 1": ["N -0.211 -1.856 -1.453", "Si 0.340 -0.696 0.076", "O 0.864 0.282 1.408", "Si 0.236 1.573 2.187", "O 1.613 -0.214 -0.908", "Si 2.982 0.618 -0.486", "N 0.360 -2.112 1.076", "Si 0.957 -2.133 2.707", "O -1.071 0.186 -0.110", "P -2.345 0.508 -1.005", "O -3.539 -0.187 -0.418", "O -2.539 2.076 -0.775", "O -2.020 0.228 -2.452", "O -0.358 3.370 -1.608", "O -2.790 -2.204 1.346", "O 0.396 1.235 -3.165", "H 0.561 -2.441 -1.784", "H -0.540 -1.293 -2.245", "H -1.112 1.293 2.745", "H 1.147 1.906 3.311", "H 0.139 2.762 1.301", "H 3.723 -0.065 0.599", "H 2.684 2.016 -0.095", "H 3.827 0.644 -1.705", "H 0.250 -3.032 0.653", "H 0.128 -1.329 3.639", "H 0.874 -3.552 3.150", "H 2.372 -1.708 2.850", "H -0.985 -2.485 -1.219", "H -1.748 2.614 -1.081", "H 0.029 2.660 -2.181", "H 0.234 3.425 -0.841", "H -3.068 -1.486 0.728", "H -1.816 -2.169 1.338", "H -0.516 0.871 -3.022", "H 0.941 0.697 -2.561"], "saddle 1": ["N -0.026 -0.552 1.773", "Si 0.126 -0.751 -0.177", "O -1.519 -0.897 -0.264", "Si -3.065 -0.492 0.087", "O 1.084 -2.063 0.130", "Si 1.561 -3.567 -0.307", "N 0.255 -0.903 -2.039", "Si -0.959 -1.813 -2.917", "O -0.614 2.823 -0.493", "P 0.605 2.110 -1.037", "O 0.334 1.556 -2.480", "O 0.823 0.773 -0.160", "O 1.895 2.892 -0.972", "O -1.340 2.044 1.931", "O 3.047 2.956 1.453", "O 1.025 2.582 3.359", "H -0.578 0.285 2.020", "H 0.893 -0.440 2.209", "H -3.952 -1.490 -0.558", "H -3.293 -0.517 1.553", "H -3.378 0.857 -0.439", "H 2.868 -3.844 0.333", "H 1.704 -3.671 -1.781", "H 0.563 -4.565 0.151", "H 0.254 0.402 -2.409", "H -1.314 -3.089 -2.247", "H -2.182 -0.994 -3.087", "H -0.408 -2.132 -4.259", "H 1.199 -1.177 -2.327", "H -0.464 -1.365 2.215", "H -1.131 2.376 1.011", "H -2.198 2.424 2.170", "H 3.650 2.198 1.478", "H 2.638 2.926 0.545", "H 1.710 2.698 2.662", "H 0.188 2.421 2.872"], "intermediate 2": ["N -0.124 -0.111 2.360", "Si 0.027 -0.455 0.454", "O -1.565 -0.117 0.236", "Si -3.112 0.223 0.648", "O 0.448 -2.010 0.764", "Si 1.193 -3.416 0.379", "N 0.170 -0.696 -1.483", "Si -1.110 -1.639 -2.306", "O 1.737 3.117 0.485", "P 1.704 1.946 -0.486", "O 0.635 2.086 -1.573", "O 1.223 0.675 0.426", "O 3.069 1.551 -1.030", "O -0.371 2.835 2.124", "O -1.621 3.191 -0.463", "O 3.073 -1.001 -1.872", "H -0.323 0.892 2.515", "H 0.760 -0.309 2.838", "H -3.773 -1.028 1.099", "H -3.157 1.214 1.750", "H -3.825 0.749 -0.537", "H 1.178 -3.624 -1.091", "H 0.468 -4.525 1.039", "H 2.599 -3.383 0.850", "H 0.172 0.289 -1.827", "H -1.580 -2.708 -1.402", "H -2.206 -0.712 -2.649", "H -0.528 -2.230 -3.531", "H 1.127 -1.028 -1.707", "H -0.841 -0.664 2.838", "H 0.455 2.997 1.584", "H -0.397 3.542 2.784", "H -1.380 3.123 0.481", "H -0.836 2.794 -0.919", "H 3.582 -1.515 -1.229", "H 3.130 -0.056 -1.551"], "saddle 2": ["N -0.340 -0.438 1.874", "Si -0.619 -0.064 0.087", "O -1.677 -1.241 -0.237", "Si -3.276 -1.648 -0.281", "O -1.220 1.423 0.237", "Si -1.059 3.057 0.095", "N -0.933 0.452 -2.432", "Si -1.046 -0.987 -3.404", "O 1.945 1.064 -2.297", "P 2.150 0.697 -0.843", "O 2.012 1.883 0.108", "O 0.884 -0.305 -0.444", "O 3.370 -0.171 -0.571", "O 3.350 -1.007 1.990", "O 1.810 1.287 2.644", "O 1.293 -2.796 2.044", "H -1.203 -0.429 2.428", "H 0.318 0.244 2.305", "H -3.812 -1.654 1.101", "H -3.381 -2.999 -0.873", "H -4.025 -0.665 -1.097", "H -0.415 3.412 -1.187", "H -0.292 3.599 1.238", "H -2.433 3.615 0.124", "H -0.029 0.933 -2.535", "H -0.859 -0.746 -4.862", "H -0.005 -1.942 -2.961", "H -2.391 -1.580 -3.216", "H 0.107 -1.373 1.991", "H -1.692 1.123 -2.562", "H 2.915 -0.239 2.414", "H 3.408 -0.729 1.033", "H 1.922 1.606 1.693", "H 1.858 2.071 3.209", "H 1.274 -3.248 1.187", "H 2.090 -2.203 2.002"], "the products' complex": ["N 3.823 0.071 1.800", "Si 2.207 0.019 0.667", "O 2.105 1.665 0.881", "Si 1.079 2.841 0.359", "O 1.526 -0.914 1.864", "Si -0.017 -1.354 2.235", "N -2.598 1.045 -0.505", "Si -3.789 2.244 -0.928", "O -0.635 0.624 -2.304", "P 0.320 -0.529 -1.756", "O 1.538 -0.598 -2.644", "O 0.732 -0.040 -0.318", "O -0.473 -1.819 -1.642", "O -2.949 -1.981 -0.593", "O 3.202 -0.605 -0.503", "O 0.950 -3.979 -0.815", "H 4.223 -0.861 1.941", "H 4.561 0.650 1.390", "H -0.302 2.618 0.850", "H 1.069 2.944 -1.118", "H 1.580 4.120 0.922", "H 0.008 -1.843 3.636", "H -0.950 -0.205 2.150", "H -0.499 -2.449 1.364", "H -2.929 0.072 -0.442", "H -4.873 2.413 0.078", "H -4.403 1.833 -2.213", "H -3.093 3.543 -1.086", "H -2.057 1.247 0.339", "H 3.623 0.453 2.728", "H -3.530 -2.224 -1.329", "H -2.041 -1.927 -0.993", "H -1.404 0.829 -1.664", "H 2.768 -0.685 -1.388", "H 0.425 -3.188 -1.103", "H 0.803 -4.030 0.140"], "saddle 3": ["N 1.746 0.318 -0.625", "Si 0.495 -0.843 -0.306", "O 0.592 -1.706 1.096", "Si 0.653 -1.424 2.715", "O 0.963 -2.059 -1.384", "Si 1.436 -3.619 -1.240", "N -1.075 -0.590 -0.980", "Si -1.619 -1.375 -2.428", "O -2.378 1.390 2.177", "P -1.161 1.817 1.417", "O -1.652 2.365 -0.013", "O -0.534 3.081 2.167", "O -0.076 0.797 1.180", "O -3.043 -1.176 1.238", "O 0.562 2.639 -1.498", "O 1.425 4.098 0.677", "H 1.016 1.754 -1.342", "H 2.542 -0.054 -1.143", "H 1.053 -2.723 3.320", "H 1.687 -0.426 3.074", "H -0.653 -1.047 3.297", "H 0.392 -4.451 -0.589", "H 2.691 -3.735 -0.454", "H 1.680 -4.146 -2.605", "H -1.528 0.304 -0.797", "H -2.975 -0.835 -2.715", "H -0.775 -1.120 -3.625", "H -1.733 -2.843 -2.251", "H 2.080 0.849 0.177", "H 0.245 3.478 1.673", "H -2.881 -0.294 1.645", "H -2.402 -1.190 0.500", "H -0.894 2.523 -0.645", "H 0.602 2.816 -2.450", "H 1.215 3.655 -0.180", "H 2.306 3.773 0.919"], "intermediate 3": ["N 1.343 0.381 0.897", "Si -0.082 0.515 -0.098", "O 0.198 0.499 -1.770", "Si 0.482 1.815 -2.741", "O -0.085 2.244 -0.075", "Si -0.259 3.594 0.803", "N -1.734 0.342 0.430", "Si -2.795 -1.000 0.134", "O -0.068 -1.430 -0.141", "P 0.395 -2.537 -1.112", "O 0.125 -1.975 -2.578", "O 1.964 -2.706 -0.973", "O -0.249 -3.859 -0.923", "O -1.259 -0.057 3.353", "O 0.036 -2.438 2.525", "O 3.274 -0.429 -0.920", "H 1.465 -0.454 1.464", "H 1.604 1.203 1.438", "H 1.677 2.578 -2.318", "H -0.694 2.708 -2.840", "H 0.744 1.239 -4.084", "H -0.007 4.775 -0.061", "H -1.637 3.702 1.359", "H 0.698 3.628 1.944", "H -2.228 1.232 0.504", "H -2.746 -1.511 -1.258", "H -4.173 -0.488 0.371", "H -2.581 -2.139 1.056", "H 0.128 -0.978 -2.523", "H 2.506 -1.852 -0.990", "H -0.797 -0.914 3.232", "H -1.459 0.201 2.428", "H -0.047 -2.159 1.589", "H -0.545 -3.209 2.602", "H 2.667 -0.010 -0.240", "H 4.136 -0.511 -0.484"], "saddle 4": ["N 1.314 0.691 1.575", "Si 0.074 0.921 0.316", "O 0.681 0.996 -1.268", "Si 1.234 2.338 -2.067", "O 0.171 2.657 0.431", "Si -0.220 3.983 1.275", "N -1.628 0.836 0.601", "Si -2.642 -0.559 0.626", "O 0.041 -0.939 0.171", "P 0.641 -1.997 -0.787", "O 0.347 -1.449 -2.268", "O 2.164 -2.089 -0.599", "O -0.031 -3.336 -0.666", "O 3.372 -0.248 0.391", "O -0.912 -4.205 1.771", "O -2.330 -3.948 -1.991", "H 1.140 -0.107 2.189", "H 1.499 1.508 2.157", "H 2.376 2.978 -1.374", "H 0.171 3.332 -2.335", "H 1.719 1.825 -3.375", "H 0.228 5.189 0.534", "H -1.693 4.079 1.484", "H 0.428 3.988 2.616", "H -2.108 1.723 0.743", "H -2.701 -1.300 -0.658", "H -4.019 -0.060 0.902", "H -2.315 -1.532 1.700", "H 0.452 -0.465 -2.232", "H 2.818 -1.135 -0.129", "H 3.691 0.362 -0.294", "H 2.544 0.249 0.919", "H -1.500 -3.498 2.077", "H -0.582 -3.880 0.898", "H -2.927 -3.205 -1.817", "H -1.498 -3.702 -1.516"], "saddle 5": ["N -0.200 -1.416 1.659", "Si -0.535 -0.774 -0.142", "O -1.851 -1.760 -0.348", "Si -3.422 -2.026 0.010", "O -1.139 0.654 0.486", "Si -0.672 2.018 1.264", "N -0.724 0.002 -1.928", "Si -2.104 1.128 -2.193", "O 2.791 -0.787 -1.915", "P 2.174 -0.967 -0.539", "O 1.614 0.344 0.061", "O 0.744 -1.740 -0.714", "O 3.034 -1.770 0.419", "O 2.536 -0.969 2.961", "O 3.124 1.602 1.869", "O 1.643 1.295 -3.120", "H -0.964 -1.178 2.299", "H 0.669 -1.064 2.094", "H -3.969 -0.932 0.851", "H -3.546 -3.308 0.748", "H -4.208 -2.116 -1.244", "H 0.064 1.694 2.510", "H -1.913 2.752 1.617", "H 0.164 2.891 0.409", "H -0.775 -0.786 -2.585", "H -1.713 2.457 -1.688", "H -2.333 1.190 -3.655", "H -3.308 0.608 -1.521", "H -0.119 -2.437 1.662", "H 0.141 0.505 -2.213", "H 2.735 -0.018 2.847", "H 2.772 -1.341 2.070", "H 2.547 1.199 1.161", "H 2.671 2.412 2.144", "H 2.156 0.548 -2.699", "H 1.916 2.089 -2.637"], "intermediate 4": ["N -0.254 -1.477 1.817", "Si -0.358 -0.571 0.088", "O -1.749 -1.492 -0.307", "Si -3.330 -1.319 0.071", "O -1.203 0.725 0.813", "Si -1.022 1.956 1.857", "N -0.503 0.317 -1.665", "Si -1.171 -0.645 -3.032", "O 2.903 -0.676 -1.492", "P 2.126 -1.039 -0.253", "O 1.289 0.198 0.351", "O 0.764 -1.808 -0.593", "O 2.929 -1.734 0.819", "O 2.319 -0.943 3.319", "O 2.182 2.714 -0.242", "O 2.046 1.522 -2.801", "H -1.111 -1.349 2.361", "H 0.528 -1.167 2.414", "H -3.911 -0.065 -0.473", "H -3.540 -1.331 1.543", "H -4.064 -2.466 -0.518", "H -0.168 1.575 3.013", "H -2.361 2.347 2.367", "H -0.411 3.145 1.203", "H 0.393 0.742 -1.960", "H -2.642 -0.649 -2.926", "H -0.773 0.060 -4.274", "H -0.605 -2.003 -3.030", "H -0.138 -2.485 1.689", "H -1.116 1.124 -1.500", "H 2.488 0.010 3.359", "H 2.625 -1.217 2.413", "H 1.837 1.828 0.031", "H 1.481 3.339 -0.002", "H 2.421 0.690 -2.414", "H 2.101 2.145 -2.046"], "saddle 6": ["N -2.493 -1.520 -0.109", "Si -0.867 -0.622 0.304", "O -0.882 -1.200 1.876", "Si -0.230 -0.806 3.322", "O -1.677 0.832 0.450", "Si -1.373 2.439 0.494", "N -1.133 0.082 -2.198", "Si -1.182 -1.167 -3.423", "O 2.113 -0.853 -1.705", "P 1.486 -1.187 -0.382", "O 0.766 0.109 0.265", "O 0.042 -1.895 -0.511", "O 2.367 -1.912 0.596", "O 3.975 -0.293 2.158", "O 2.265 1.918 1.660", "O 1.624 1.656 -2.598", "H -3.103 -1.511 0.715", "H -2.344 -2.503 -0.358", "H -1.131 -1.309 4.388", "H -0.087 0.665 3.470", "H 1.104 -1.430 3.497", "H -0.762 2.834 1.787", "H -2.669 3.146 0.342", "H -0.468 2.853 -0.607", "H -0.330 0.711 -2.304", "H -2.106 -2.237 -2.971", "H -1.691 -0.664 -4.728", "H 0.173 -1.714 -3.627", "H -3.029 -1.091 -0.867", "H -1.968 0.671 -2.179", "H 3.469 0.543 2.081", "H 3.443 -0.920 1.613", "H 1.678 1.302 1.160", "H 1.756 2.152 2.450", "H 1.428 2.169 -1.799", "H 1.839 0.748 -2.262"], "saddle 7": ["N 0.024 -1.353 0.290", "Si -0.764 0.242 0.648", "O -2.172 0.349 -0.152", "Si -2.939 1.093 -1.410", "O -1.229 -0.057 2.206", "Si -2.603 -0.305 3.079", "N 0.231 1.606 0.898", "Si 0.166 2.557 2.369", "O 2.708 0.740 -1.640", "P 3.380 -0.015 -0.492", "O 4.880 -0.140 -0.599", "O 3.132 0.878 0.864", "O 2.663 -1.357 -0.228", "O 2.123 -2.894 -2.340", "O 0.085 0.573 -1.599", "O -0.420 -1.997 -2.496", "H 1.086 -1.306 0.127", "H -0.132 -2.022 1.052", "H -2.449 2.482 -1.566", "H -4.382 1.110 -1.078", "H -2.733 0.332 -2.662", "H -3.230 -1.592 2.690", "H -3.569 0.797 2.850", "H -2.223 -0.346 4.509", "H 0.498 2.130 0.064", "H 0.942 3.791 2.098", "H 0.788 1.822 3.494", "H -1.217 2.930 2.753", "H 2.179 1.085 0.971", "H -0.351 -1.774 -0.580", "H 2.697 -2.614 -3.069", "H -0.135 -0.217 -2.137", "H 0.485 -2.400 -2.574", "H 1.089 0.646 -1.647", "H 2.382 -2.311 -1.567", "H -0.989 -2.460 -3.127"], "saddle 8": ["N 0.198 -1.520 0.708", "Si -0.574 0.173 0.553", "O -2.155 0.072 0.062", "Si -3.174 0.629 -1.097", "O -0.961 0.134 2.239", "Si -2.358 -0.067 3.065", "N 0.324 1.643 0.768", "Si 0.199 2.628 2.201", "O 2.377 0.176 -1.674", "P 3.362 -0.127 -0.491", "O 4.792 -0.144 -0.945", "O 3.220 1.160 0.501", "O 2.879 -1.347 0.279", "O -0.595 -2.054 -2.596", "O 0.002 0.144 -1.193", "O 2.008 -1.924 -3.400", "H 1.253 -1.480 0.567", "H 0.024 -1.951 1.620", "H -2.885 2.052 -1.403", "H -4.557 0.507 -0.580", "H -3.050 -0.168 -2.342", "H -3.371 0.964 2.725", "H -2.046 0.044 4.512", "H -2.951 -1.407 2.813", "H 0.562 2.151 -0.085", "H 0.890 3.904 1.870", "H 0.894 2.025 3.361", "H -1.191 2.966 2.595", "H 2.279 1.306 0.749", "H -0.150 -2.166 -0.010", "H 0.320 -2.119 -2.972", "H -0.330 -0.620 -1.739", "H 2.232 -1.172 -2.794", "H 1.151 0.184 -1.413", "H -1.182 -1.936 -3.358", "H 2.561 -2.660 -3.098"], "saddle 9": ["N -0.035 -0.403 2.186", "Si -0.259 -0.226 0.300", "O -1.592 0.758 0.411", "Si -2.483 2.036 -0.056", "O -1.004 -1.737 0.225", "Si -1.052 -3.319 0.601", "N -0.158 -0.246 -1.628", "Si -1.508 -1.007 -2.535", "O 0.573 2.402 -1.572", "P 1.444 2.253 -0.325", "O 2.937 2.140 -0.647", "O 1.057 0.831 0.342", "O 1.160 3.311 0.741", "O 3.821 -0.326 -0.773", "O 1.712 -1.709 0.211", "O 0.227 2.370 3.039", "H 0.079 0.544 2.599", "H 0.800 -0.946 2.423", "H -3.861 1.846 0.466", "H -1.948 3.306 0.489", "H -2.557 2.134 -1.535", "H -0.043 -4.082 -0.180", "H -2.401 -3.841 0.275", "H -0.783 -3.532 2.048", "H 0.013 0.760 -1.882", "H -1.269 -2.462 -2.586", "H -2.789 -0.678 -1.887", "H -1.479 -0.446 -3.906", "H 0.720 -0.720 -1.872", "H -0.831 -0.851 2.648", "H 3.956 -0.536 -1.709", "H 3.494 0.629 -0.760", "H 1.667 -2.522 -0.312", "H 2.492 -1.209 -0.153", "H -0.662 2.738 3.144", "H 0.560 2.740 2.168"], "saddle 10": ["N -0.565 1.990 -1.565", "Si -0.233 0.333 -0.552", "O 0.281 -0.417 -2.010", "Si 0.244 -1.783 -2.882", "O -1.917 -0.003 -0.742", "Si -2.811 -1.348 -0.532", "N 1.509 0.945 -0.225", "Si 2.757 0.611 -1.410", "O -0.097 -1.470 2.955", "P 0.803 -1.527 1.730", "O 1.430 -2.874 1.478", "O -0.020 -1.085 0.453", "O 1.922 -0.398 1.850", "O 1.049 1.968 2.900", "O -0.764 1.405 0.985", "O -2.141 0.169 2.835", "H -0.492 2.838 -0.996", "H 0.084 2.093 -2.349", "H -1.061 -1.956 -3.576", "H 0.494 -2.994 -2.057", "H 1.306 -1.702 -3.921", "H -4.107 -1.140 -1.231", "H -3.118 -1.631 0.894", "H -2.174 -2.562 -1.103", "H 1.560 1.921 0.082", "H 3.018 -0.843 -1.490", "H 3.997 1.267 -0.912", "H 2.486 1.163 -2.760", "H -1.392 -0.502 2.922", "H -1.509 1.978 -1.959", "H 1.444 1.073 2.770", "H 1.845 0.255 0.904", "H -1.429 0.943 1.584", "H 0.577 1.920 3.746", "H -2.912 -0.347 2.557", "H -0.065 1.711 1.628"], "saddle 11": ["N 1.955 -0.922 0.378", "Si 0.034 -0.561 0.033", "O -1.680 -0.120 -0.038", "Si -2.818 -0.859 -0.958", "O 0.475 0.108 -1.496", "Si 0.426 1.593 -2.146", "N -0.196 -2.178 -0.727", "Si 0.336 -2.624 -2.290", "O 0.433 0.469 3.227", "P 0.631 1.639 2.224", "O 1.957 2.328 2.349", "O 0.361 1.061 0.815", "O -0.497 2.730 2.490", "O -2.736 1.702 1.607", "O -0.233 -1.283 1.727", "O 3.644 1.628 0.332", "H 2.124 -1.340 1.296", "H 2.318 -1.585 -0.310", "H -3.189 -2.215 -0.476", "H -2.472 -0.932 -2.397", "H -4.040 -0.014 -0.842", "H -0.833 2.323 -1.839", "H 0.524 1.453 -3.623", "H 1.564 2.449 -1.709", "H -0.438 -2.951 -0.112", "H 1.796 -2.402 -2.523", "H -0.367 -1.959 -3.418", "H 0.105 -4.090 -2.447", "H 3.287 2.055 -0.461", "H 2.540 -0.076 0.317", "H -3.221 1.200 2.279", "H -1.410 2.390 2.223", "H 0.072 -0.473 2.583", "H -2.339 1.014 1.001", "H 3.054 1.938 1.065", "H -1.167 -1.498 1.865"], "saddle 12": ["N 1.735 -1.213 0.108", "Si -0.201 -0.982 0.035", "O -1.821 -0.343 0.304", "Si -3.221 -0.772 -0.436", "O 0.008 -0.160 -1.447", "Si -0.363 1.270 -2.126", "N -0.566 -2.526 -0.729", "Si -0.399 -2.885 -2.398", "O 0.404 0.548 3.296", "P -0.037 1.607 2.175", "O 0.378 2.967 2.625", "O 0.473 1.081 0.842", "O -1.632 1.537 2.112", "O 2.904 1.944 -0.051", "O -0.128 -1.501 1.703", "O 3.022 3.676 2.166", "H 1.974 -2.164 0.400", "H 2.164 -1.054 -0.806", "H -4.251 0.206 -0.001", "H -3.674 -2.129 -0.039", "H -3.115 -0.718 -1.914", "H 0.780 2.219 -2.079", "H -1.540 1.928 -1.504", "H -0.681 1.027 -3.559", "H -0.744 -3.319 -0.116", "H 0.972 -2.642 -2.932", "H -1.332 -2.140 -3.283", "H -0.686 -4.336 -2.578", "H 3.135 3.138 1.353", "H 2.180 -0.571 0.766", "H 2.759 2.390 -0.899", "H -1.887 0.832 1.443", "H 0.313 -0.359 2.883", "H 2.003 1.650 0.234", "H 2.090 3.480 2.414", "H -1.016 -1.688 2.040"]}, "run_times": ["search by a learned potential (OrbMol-v2) plus a model of solvation (36 atoms): 1,140 s on 32 vCPUs (AMD EPYC).", "convergence of saddles, with the descents to their ends, by B3LYP-D4 in C-PCM water, in PySCF, 17 runs (36 atoms): 759 to 2,786 s each on 16 vCPUs (AMD EPYC, Intel Xeon).", "relaxation of the lowest candidates by B3LYP-D4 in C-PCM water, in PySCF, 7 runs (36 atoms): 78 to 1,361 s each on 16 vCPUs (AMD EPYC, Intel Xeon).", "vibrations by B3LYP-D4 in C-PCM water, in PySCF, 40 runs (36 atoms): 636 to 2,289 s each on 32 vCPUs (AMD EPYC, Intel Xeon).", "def2-TZVPD single points in PySCF, in four functionals in SMD water, and in ωB97M-V also in C-PCM and a vacuum, 20 runs (36 atoms): 1,428 to 1,956 s each on 8 vCPUs (AMD EPYC, Intel Xeon).", "search by a learned potential (OrbMol-v2) plus a model of solvation, 7 runs (16 to 36 atoms): 119 to 1,557 s each on 16 vCPUs (AMD EPYC, Intel Xeon).", "relaxed scan of a bond by B3LYP-D4 in C-PCM water, in PySCF (36 atoms): 1,754 s on 16 vCPUs (AMD EPYC).", "relaxation of the lowest candidates by B3LYP-D4 in C-PCM water, in PySCF, 3 runs (20 to 21 atoms): 224 to 488 s each on 8 vCPUs (AMD EPYC, Intel Xeon).", "vibrations by B3LYP-D4 in C-PCM water, in PySCF, 4 runs (16 to 21 atoms): 207 to 763 s each on 16 vCPUs (AMD EPYC, Intel Xeon).", "relaxation of the lowest candidates by B3LYP-D4 in C-PCM water, in PySCF, 3 runs (7 to 16 atoms): 19 to 199 s each on 4 vCPUs (AMD EPYC).", "search by a learned potential (OrbMol-v2) plus a model of solvation, 2 runs (7 to 8 atoms): 22 to 161 s each on 4 vCPUs (AMD EPYC).", "vibrations by B3LYP-D4 in C-PCM water, in PySCF, 2 runs (7 to 8 atoms): 32 to 79 s each on 4 vCPUs (AMD EPYC).", "def2-TZVPD single points in PySCF, in four functionals in SMD water, and in ωB97M-V also in C-PCM and a vacuum, 6 runs (7 to 21 atoms): 45 to 679 s each on 4 vCPUs (AMD EPYC)."]}